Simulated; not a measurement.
{"formula": "PdPt2Au8", "space_group": "C2/m", "property": "electric field gradients and quadrupole couplings", "method": {"name": "r²SCAN", "program": "dft", "known_error": "These runs use's own PAW data, which differ from the ground state's."}, "notes": ["The gradients are for atoms at rest. Vzz is the tensor's principal value of largest size. A coupling is the size of eQVzz/h, for the isotope's tabulated quadrupole moment Q (Stone, IAEA, INDC(NDS)-0833, 2021). A site's number counts its element's sites in the structure's order.", "Spin–orbit coupling is left out, which can move the gradients at and beside Pt and Au. In our tests it moved some heavy elements' by next to nothing, and Bi's in Bi₂Se₃ by over half.", "We haven't compared a gradient at Pt with measurement, so the known error doesn't cover it."], "caution": "Some of these results are doubtful; see the notes after them.", "values": {"sites": {"Pd": {"Vzz_1e21_V_per_m2": null}, "Pt": {"Vzz_1e21_V_per_m2": 2.31, "asymmetry": 0.85}, "Au1": {"Vzz_1e21_V_per_m2": -2.17, "asymmetry": 0.29, "Vzz_axis": "at 33° to its shortest bond (to Pt)", "isotope": "197Au", "quadrupole_coupling_size_MHz": 28.7, "highest_NQR_line_MHz": 14.6}, "Au2": {"Vzz_1e21_V_per_m2": -2.46, "asymmetry": 0.42, "Vzz_axis": "at 21° to its shortest bond (to Au)", "isotope": "197Au", "quadrupole_coupling_size_MHz": 32.5, "highest_NQR_line_MHz": 16.8}, "Au3": {"Vzz_1e21_V_per_m2": 4.02, "asymmetry": 0.69, "Vzz_axis": "at 58° to its shortest bond (to Pt)", "isotope": "197Au", "quadrupole_coupling_size_MHz": 53.1, "highest_NQR_line_MHz": 28.6}, "Au4": {"Vzz_1e21_V_per_m2": -2.58, "asymmetry": 0.29, "Vzz_axis": "at 53° to its shortest bond (to Pd)", "isotope": "197Au", "quadrupole_coupling_size_MHz": 34.1, "highest_NQR_line_MHz": 17.3}}}, "structure": {"cell": {"a": 14.678, "b": 4.084, "c": 6.377, "beta": 104.66}, "sites": [["Pd", "2a", 0, 0, 0], ["Pt", "4i", 0.2722, 0, 0.3675], ["Au", "4i", 0.0919, 0, 0.4556], ["Au", "4i", 0.1823, 0, 0.9106], ["Au", "4i", 0.3635, 0, 0.815], ["Au", "4i", 0.4536, 0, 0.2688]], "relaxed_in": "r²SCAN", "starting_structure": "a calculated one from the Alexandria database"}, "ground_state": {"method": "r²SCAN", "program": "dft", "energy_above_hull_meV_per_atom": 18, "magnetic_order": "none"}, "notes_on_the_results": {"notes": ["In 10²¹ V/m², Vzz comes out as −0.23 (asymmetry 0.99) at Pd. That isn't given as a value, since it changes much with the k-points.", "At Au1, a coarser mesh of k-points changes the gradient by 11%.", "At Au2, a coarser mesh of k-points changes the gradient by 10%.", "At Au3, a coarser mesh of k-points changes the gradient by 6%.", "At Au4, a coarser mesh of k-points changes the gradient by 11%.", "By Löwdin's projections in the DFT code, Au2's d orbitals hold 9.74 electrons, and dxy + dx²−y² − (dxz + dyz)/2 − dz² is +0.01, with z along the axis of Vzz; Au3's d orbitals hold 9.74 electrons, and dxy + dx²−y² − (dxz + dyz)/2 − dz² is 0.00, with z along the axis of Vzz; Au4's d orbitals hold 9.76 electrons, and dxy + dx²−y² − (dxz + dyz)/2 − dz² is 0.00, with z along the axis of Vzz. These counts move charge from anions to cations, so they compare only between sites with like neighbours, and to about 0.03 electron. A positive imbalance makes Vzz more positive, but uneven p orbitals, which aren't counted, often outweigh it.", "The gradient at Pt is what is left of large parts that cancel.", "The gradient at Au1, Au2, Au3 and Au4 is less sure than the known error says. Those of linear gold(I) were 11 to 38% too small, and those of square-planar gold(III) up to 1.9 mm/s off, most of all where the measured one is near zero.", "At Pt, a coarser mesh of k-points may change the gradient by up to a quarter, or by 0.04 × 10²¹ V/m² where it is small.", "Where the asymmetry is near 1, Vzz's sign and axis say little."]}, "run_times": {"this_property": ["r²SCAN single point with electric field gradients (11 atoms, 1,080 k-points): 40 s on 16 vCPUs (Intel Xeon).", "r²SCAN single point with electric field gradients on a coarser k-mesh as a check (11 atoms, 540 k-points): 2.0 min on 4 vCPUs (Intel Xeon).", "r²SCAN single point (11 atoms, 540 k-points): 28 s on 16 vCPUs (AMD EPYC).", "Together these used 26 vCPU-minutes."]}}